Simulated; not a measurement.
{"formula": "MnRuSi", "space_group": "Pnma", "property": "magnetocrystalline anisotropy and orbital moments", "method": {"name": "r²SCAN with spin–orbit coupling, in the projected form, by second variation, summed by tetrahedra, without the spins' canting", "program": "dft", "known_error": "On 20 ferromagnetic metals in our tests, given their measured structures and orders, it had the measured easy direction for 16 and the anisotropy constant within a factor of two for 10, but another order can reverse its sign. r²SCAN has no unique form for spins that can tilt. On 60 random magnets with small cells, in the DFT code but with smearing, older PAW data and coarser k-meshes, the spin–orbit part in its multicollinear form, which we trust less, differed from the projected form's by a median of 21%, and had the other sign for 6."}, "notes": ["These values belong to the calculated collinear order, which may well not be the real one, and another order would have others.", "In the calculated order, spins are opposed in all of the Mn–Mn pairs at 3.21 Å and in none at 3.24 Å. The real crystal's pattern can be another.", "The anisotropy is for 0 K, and includes the dipolar energy. We haven't tested the orbital moments against measurements.", "The remaining notes are on the crystal's structure and ground state.", "r²SCAN can give a metal moments that are too large, or that the real one lacks, and can choose the wrong order.", "r²SCAN's large moments on Mn made several metals' volumes over 5% too large in our tests."], "caution": "The crystal's structure or ground state is in some doubt; see the notes after the results.", "structure": {"cell": {"a": 6.189, "b": 3.89, "c": 6.983}, "sites": [["Mn", "4c", 0.0217, 0.25, 0.1822], ["Ru", "4c", 0.1619, 0.25, 0.562], ["Si", "4c", 0.2813, 0.25, 0.8816]], "relaxed_in": "r²SCAN", "starting_structure": "a calculated one from the Alexandria database"}, "values": {"anisotropy_constant_MJ_per_m3": 0.58, "anisotropy_energy_meV_per_magnetic_atom": 0.15, "easy_axis": "a", "hard_axis": "c", "direction_is_clear_of_the_k_point_error": true, "orbital_moments_μB": {"spins along a": {"Mn": 0.021, "Ru": 0.013}, "spins along b": {"Mn": 0.021, "Ru": 0.004}}}, "ground_state": {"method": "r²SCAN", "program": "dft", "energy_above_hull_meV_per_atom": 0, "magnetic_order": "antiferromagnetic"}, "notes_on_the_results": {"notes": ["Spin–orbit coupling is added to the collinear state by second variation. In r²SCAN the spin moments within atomic spheres are Mn ±3.78, Ru ±0.10, Si ±0.05 μB.", "The easiest direction is a. Spins along b cost 0.153 meV per magnetic atom more, and along c, the hardest, 0.535. The barrier between the first two is K = 0.58 MJ/m³, to within about 0.05 from the k-points and how they are summed.", "In meV per magnetic atom, the energy along b less that along a is made of +0.085 from spin–orbit coupling in second variation with smearing, +0.020 from removing the smearing and +0.047 from the dipolar fields between the atoms (without a sample's shape). Half the change in each element's spin–orbit energy is Mn +0.010, Ru +0.066, Si −0.001. That splits what two elements cause together equally between them, and would add up to the first part if second order were exact.", "Orbital moments are means over a site's atoms, projected on orthogonalised (Löwdin) atomic orbitals, in second variation, and positive where parallel to the atom's spin.", "The dipolar part is summed over the spin density of the run without spin–orbit coupling. It leaves out each atom's field on itself, taking an atom to be all the points that lie nearest to it. With touching spheres as the atoms, it would be +0.046 meV per magnetic atom, in place of +0.047.", "In its projected form, r²SCAN sees the spin density only along the direction that is being tested, so a tilt of the spins away from that direction has no exchange field. Symmetry lets the spins cant when they lie along some of these directions. The projected form leaves out the energy of that canting, which can exceed the whole anisotropy, and reverse its sign.", "The finest k-mesh has 6,750 points. The directions' energies are summed on it by tetrahedra, which have no smearing but converge more slowly with the k-mesh. The density, the spin and orbital moments and the elements' shares have a Gaussian smearing of 0.1 eV. The PAW data and the cutoff, of 528 eV, are the defaults of the DFT code.", "The remaining notes are on the crystal's structure and ground state.", "The crystal's relaxation moved far from the starting structure."]}, "run_times": {"this_property": ["r²SCAN single point (12 atoms, 250 k-points, spin-polarised): 83 s on 4 vCPUs (Intel Xeon).", "NumPy and SciPy, dipolar sum over the spin density: 12 s on 4 vCPUs (Intel Xeon).", "r²SCAN single point with force-theorem magnetic anisotropy, continued from the converged state, 2 runs (12 atoms, 250 k-points, spin-polarised): 18 min (2,000-point k-mesh for the non-self-consistent bands) and 46 min (6,750-point k-mesh for the non-self-consistent bands) on 4 vCPUs (Intel Xeon).", "Together these used 4.3 vCPU-hours."]}}